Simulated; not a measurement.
{"formula": "NiSb2O4", "space_group": "P4_2/mbc", "property": "refractive index and optical absorption", "method": {"name": "r²SCAN+U by independent particles, moved to HSE06's gap, without excitons, local fields, phonons or spin–orbit coupling", "program": "dft", "known_error": "We have no test on magnets, and in our tests on 54 other crystals with direct gaps over 1.2 eV, it missed the refractive index measured below the gap by 3% on average."}, "notes": ["In a magnet one shift for all transitions is crude, and those within an ion's own shell, which colour many such crystals, are missing. If p, d or f levels of Sb form a band edge, spin–orbit coupling mixes them, which can brighten a weak or forbidden transition, though not one that parity forbids, and can shrink the spread between polarisations.", "The onsets share the error of HSE06's gap. In our tests on 44 magnetic insulators of 3d metals, HSE06 missed the measured gap, mostly an edge of absorption, by 0.7 eV on average, and was usually too wide.", "The remaining notes are on the crystal's structure and ground state.", "In our tests on oxides of divalent Mn or Ni, the gap in r²SCAN with a U was mostly too narrow, by up to 1.8 eV.", "r²SCAN+U can choose the wrong magnetic order, or give one to a crystal that really has none."], "values": {"refractive_index_at_long_wavelengths": 2.14, "electronic_permittivity": 4.57, "refractive_index_at_589_nm": 2.22, "refractive_index_at_589_nm_by_polarisation": {"across c": 2.21, "along c": 2.25}, "birefringence_at_long_wavelengths": 0.038, "birefringence_at_589_nm": 0.049, "abbe_number": 18, "onset_of_direct_absorption_at_1_per_μm_eV": 3.46, "onset_above_band_gap_eV": 0.45, "onset_of_direct_absorption_at_10_per_μm_eV": 4.23, "direct_absorption_at_589_nm_per_μm": 0, "efficiency_of_an_ideal_solar_cell_0.5_μm_thick_by_direct_absorption_percent": 1.4}, "structure": {"cell": {"a": 8.436, "c": 5.948}, "sites": [["Ni", "4d", 0, 0.5, 0.25], ["Sb", "8h", 0.1645, 0.1725, 0], ["O", "8g", 0.1767, 0.6767, 0.25], ["O", "8h", 0.1367, 0.4011, 0]], "relaxed_in": "r²SCAN+U (U = 2.4 eV on Ni)", "starting_structure": "a measured one from the Crystallography Open Database"}, "ground_state": {"method": "r²SCAN+U", "program": "dft", "energy_above_hull_meV_per_atom": 0, "magnetic_order": "antiferromagnetic"}, "notes_on_the_results": {"notes": ["Every transition is moved up by 0.73 eV, which makes the least direct gap 3.18 eV, as in HSE06. The band gap in HSE06 is 3.01 eV, and without phonons nothing is absorbed between the two.", "The transition across r²SCAN+U's least direct gap, at Γ, is forbidden or nearly so: its Kane energy 2|p|²/m is under 0.01 eV. The first transition at that point whose mean Kane energy is 1 eV or more lies 1.17 eV higher.", "Some polarisation reaches 1 per μm at 3.40 eV, and at 3.60 eV all of them do, a spread of 0.20 eV. By axis, it is first reached at 3.60 eV across c and 3.40 eV along c.", "Up to 10 eV, the mean ε₂, smoothed, has peaks of 5.6 at 6.0 eV and 4.9 at 7.5 eV.", "Sunlight (AM1.5G) offers 1.8 mA/cm² above the band gap of 3.01 eV, of which a film 500 nm thick on a mirror, with no reflection at its front, absorbs 0.6 by direct transitions. With only the radiative loss of a perfect absorber with that gap, a film's efficiency would be 1.4%."]}, "run_times": {"this_property": ["HSE06 single point (28 atoms, 16 k-points, spin-polarised): 1.9 min on 16 vCPUs (AMD EPYC).", "r²SCAN+U single point with independent-particle optics (28 atoms, 175 k-points, 109 empty bands, spin-polarised): 29 min on 16 vCPUs (AMD EPYC).", "r²SCAN+U single point with independent-particle optics (28 atoms, 175 k-points, 1 k-point for the optics, 61 empty bands, spin-polarised): 12 s on one H100 GPU.", "Together these used 8.3 vCPU-hours and 12 s of an H100."]}}